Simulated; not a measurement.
{"formula": "YMg4Pt5", "space_group": "P4/mmm", "property": "plasma frequency and Fermi velocity", "method": {"name": "r²SCAN", "program": "The DFT code and BoltzTraP2 26.3.1", "known_error": "In our tests on 28 metals, its plasma frequencies missed the measured ones by 13% in the median and were mostly too high, most of all in the magnets Fe and FeSn, at 1.7 and 2.6 times the measured."}, "notes": ["BoltzTraP2 interpolated the bands from 5340 irreducible k-points. The sums over the Fermi surface are at 300 K, without spin–orbit coupling. The plasma frequency is Drude's, unscreened. All electrons are taken to have one mean free path λ, which isn't calculated. Correlations that make electrons heavier are left out."], "values": {"plasma_frequency_eV": 6.1, "rms_fermi_velocity_1e5_m_per_s": 9.36, "resistivity_times_mean_free_path_1e-16_ohm_m2": 12.9, "lowest_plasma_frequency_eV": 5.53, "highest_plasma_frequency_eV": 6.36, "resistivity_times_mean_free_path_along_best_axis_1e-16_ohm_m2": 11.9, "resistivity_times_mean_free_path_along_worst_axis_1e-16_ohm_m2": 15.6}, "structure": {"cell": {"a": 3.327, "c": 15.138}, "sites": [["Y", "1a", 0, 0, 0], ["Mg", "2g", 0, 0, 0.2134], ["Mg", "2g", 0, 0, 0.4044], ["Pt", "1d", 0.5, 0.5, 0.5], ["Pt", "2h", 0.5, 0.5, 0.115], ["Pt", "2h", 0.5, 0.5, 0.3071]], "relaxed_in": "r²SCAN", "starting_structure": "a calculated one from the Alexandria database"}, "ground_state": {"method": "r²SCAN", "program": "dft", "energy_above_hull_meV_per_atom": 62, "magnetic_order": "none"}, "notes_on_the_results": {"notes": ["The plasma frequency is 6.36 eV in the ab plane and 5.53 along c, with a root mean square of 6.10. On their own k-mesh, these sums have 0.27 states per eV and atom at the Fermi level.", "The resistivity times λ is 11.9 × 10⁻¹⁶ Ω m² in the ab plane and 15.6 along c, with a harmonic mean of 12.9."]}, "run_times": {"this_property": ["r²SCAN single point with band energies (10 atoms, 288 k-points, bands at 63 k-points): 23 s on 4 vCPUs (AMD EPYC).", "r²SCAN single point with band energies, 15 runs (10 atoms, 288 k-points): from 8 s (bands at 330 k-points) to 33 s (bands at 1,068 k-points) on 16 vCPUs (AMD EPYC), summing to 5.1 min.", "BoltzTraP2, band interpolation and Boltzmann transport, 5 runs (10 atoms): from 15 s (7 bands, 128 irreducible k-points) to 64 s (8 bands, 2,079 irreducible k-points) on 4 vCPUs (AMD EPYC), summing to 2.4 min.", "BoltzTraP2, band interpolation and Boltzmann transport (10 atoms, 8 bands, 5,340 irreducible k-points): 2.5 min on 32 vCPUs (AMD EPYC).", "Together these used 2.9 vCPU-hours."]}}